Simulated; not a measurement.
{"formula": "BaMnFeF7", "space_group": "Cc", "property": "relaxed structure and formation energy", "method": {"name": "r²SCAN+U (U = 1.7 eV on Mn and 2.5 eV on Fe)", "program": "dft", "known_error": "On oxides and halides with a U in our tests, it missed measured formation enthalpies by 0.03 eV per atom and volumes by 1% on average. Its competing phases and elements may have used any of our builds. Put on one zero, their energies agreed within 0.13 meV per atom in nine of ten, but about one magnetic run in fifty ended in another state."}, "notes": ["The hull is built from a list of measured and predicted phases of these elements, in the same method. Most of those were relaxed by a learned potential and then loosely by DFT, which in a few left the potential's cell as it was.", "The energies of the metals with a U, and of O₂, F₂ and Cl₂, each have a shift that is fitted to measured formation enthalpies.", "In our tests on fluorides of Cr and Co, the method favoured the metal's higher valence by about 0.2 eV per metal atom, which bears on the energy above the hull.", "A label such as F1 counts that element's sites, in the structure's order.", "The formation energy is relative to bcc Ba, Mn's fitted energy, Fe's fitted energy and F₂'s fitted energy.", "Its gap is called direct or indirect in the zone of the magnetic cell, which is twice as large as the crystal's primitive cell and folds its bands.", "In our tests on five chlorides and bromides, the gap in r²SCAN with a U was up to 1.5 eV too narrow. We have tested no fluoride, whose gap may be several eV too narrow.", "r²SCAN+U can choose the wrong magnetic order, or give one to a crystal that really has none."], "caution": "Some of these results are doubtful; see the notes after them.", "values": {"formation_energy_eV_per_atom": -3.231, "energy_above_hull_meV_per_atom": 14, "band_gap_eV": 1.96, "gap_is_direct": true, "least_direct_gap_eV": 1.96, "density_g_per_cm3": 4.69, "volume_Å3_per_atom": 13.49, "magnetic_order": "antiferromagnetic", "kind_of_order_is_decided_in_this_method": true, "net_moment_μB_per_formula_unit": 0.0, "dimensions_of_bonding": 3, "is_polar": true, "nearest_neighbours_Å": {"Fe–F": 1.9, "Mn–F": 2.06, "Ba–F": 2.68}, "neighbours": {"Ba": "12 F at 2.68 to 3.27 Å [distorted BaF₁₂ anticuboctahedron; 2 more F at 3.73 to 3.78 Å]", "Mn": "7 F at 2.06 to 2.40 Å", "Fe": "6 F at 1.90 to 1.97 Å [FeF₆ octahedron, angles 85 to 95°]", "F1": "1 Fe at 1.94 Å, 1 Mn at 2.22 Å (Fe–F–Mn 127°) and 2 Ba at 2.86 and 3.27 Å", "F2": "2 Mn at 2.06 and 2.13 Å (102° apart) and 1 Ba at 2.73 Å", "F3": "1 Fe at 1.90 Å and 2 Ba at 2.69 and 2.85 Å", "F4 and F5": "1 Fe at 1.92 to 1.97 Å, 1 Mn at 2.18 to 2.40 Å (Fe–F–Mn 99 to 106°) and 2 Ba at 2.85 to 2.94 Å", "F6": "2 Mn at 2.08 and 2.36 Å (94° apart) and 2 Ba at 2.68 and 2.78 Å", "F7": "2 Fe at 1.92 and 1.96 Å (136° apart)"}, "shortest_distances_of_other_pairs_Å": {"Mn–Mn": 3.25, "Mn–Fe": 3.31, "Fe–Fe": 3.61, "Ba–Fe": 3.75, "Ba–Mn": 3.99}, "lowest_mixture_of_other_formulas": [{"formula": "BaFeF5", "space_group": "P2_1/c", "share_of_atoms": 0.7, "formation_energy_eV_per_atom": -3.359, "structure_is_from": "the Materials Project"}, {"formula": "MnF2", "space_group": "P4_2/mnm", "share_of_atoms": 0.3, "formation_energy_eV_per_atom": -2.953, "structure_is_from": "the Materials Project"}], "energy_above_that_mixture_meV_per_atom": 6}, "measured": ["Measured on BaMnFeF7 (P21/c): volume 13.75 Å³/atom (diffraction).", "Measured on BaMnFeF7 (P21/c): volume 13.90 Å³/atom (diffraction)."], "structure": {"cell": {"a": 11.022, "b": 10.254, "c": 5.505, "beta": 119.86}, "sites": [["Ba", "4a", 0, 0.1819, 0], ["Mn", "4a", 0.1917, 0.4156, 0.6658], ["Fe", "4a", 0.3051, 0.1136, 0.8527], ["F", "4a", -0.0081, 0.3119, 0.5332], ["F", "4a", 0.0955, 0.4238, 0.2209], ["F", "4a", 0.1208, 0.0496, 0.7154], ["F", "4a", 0.249, 0.2673, 0.988], ["F", "4a", 0.2576, 0.2183, 0.5279], ["F", "4a", 0.3492, 0.4913, 0.6033], ["F", "4a", 0.3559, 0.0389, 0.2194]], "relaxed_in": "r²SCAN+U (U = 1.7 eV on Mn and 2.5 eV on Fe)", "before_relaxation": {"source": "a calculated one from the Open Quantum Materials Database", "space_group": "Cc", "cell": {"a": 10.544, "b": 9.805, "c": 5.5, "beta": 118.69}, "sites": [["Ba", "4a", 0, 0.1886, 0], ["Mn", "4a", 0.19, 0.391, 0.6374], ["Fe", "4a", 0.3104, 0.1035, 0.8593], ["F", "4a", 0.0029, 0.2981, 0.5024], ["F", "4a", 0.124, 0.4379, 0.2423], ["F", "4a", 0.1255, 0.039, 0.7683], ["F", "4a", 0.253, 0.2823, 0.9919], ["F", "4a", 0.2558, 0.2081, 0.5109], ["F", "4a", 0.375, 0.4596, 0.7378], ["F", "4a", 0.3867, 0.0563, 0.2609]]}}, "notes_on_the_results": {"notes": ["DFT reaches this structure both by itself and after a learned potential has taken the relaxation's first steps. No distortion of lower symmetry was looked for, except any that an order of spins or orbitals brings, so the crystal may be unstable against one.", "The crystal's relaxation moved far from the starting structure.", "Through its 12 F, Ba shares faces with 1 Mn and 1 Fe, edges with 4 Ba, 4 Mn and 2 Fe, and corners with 2 Ba, 1 Mn and 3 Fe. Through its 7 F, Mn shares a face with 1 Ba, edges with 4 Ba, 2 Mn and 1 Fe, and corners with 1 Ba and 1 Fe. Through its 6 F, Fe shares a face with 1 Ba, edges with 2 Ba and 1 Mn, and corners with 3 Ba, 1 Mn and 2 Fe (Fe–F–Fe 136°).", "The crystal lies 14 meV per atom above another structure of this formula, a measured one (COD 1000498) in space group P2_1/c. That structure has a formation energy of −3.245 eV per atom and 13.8 Å³ per atom, and is listed with 40 atoms in its primitive cell. On its own mesh of k-points, that structure's gap is 1.8 eV in r²SCAN+U (a full calculation may find another magnetic order, and a gap that differs by about 1 eV).", "Occupations of the d shells' natural orbitals, out of 1 for each spin, with U = 2.5 eV on Fe and 1.7 eV on Mn: Mn, majority 1.00 × 3, 0.99 × 2 and minority 0.06 × 2, 0.04, 0.03, 0.02; Fe, majority 0.99 × 5 and minority 0.22, 0.20, 0.09, 0.08, 0.07."]}, "run_times": {"relaxation_and_ground_state": ["The learned potential PET-OMat, first guess at the structure, which DFT may not use (20 atoms): 10 s on 4 vCPUs (AMD EPYC).", "r²SCAN+U single point, 5 runs (20 atoms, spin-polarised): from 32 s (32 k-points, light settings) to 67 s (45 k-points) on 4 vCPUs (Intel Xeon), summing to 3.6 min.", "r²SCAN+U single point, 11 runs (spin-polarised): from 16 s (40 atoms, 16 k-points, light settings) to 75 s (40 atoms, 72 k-points) on 16 vCPUs (Intel Xeon), summing to 5.1 min.", "r²SCAN+U relaxation, 3 runs (spin-polarised): from 35 s (20 atoms, 32 k-points, 8 steps) to 1.8 min (20 atoms, 75 k-points, 10 steps) on 16 vCPUs (Intel Xeon), summing to 3.2 min.", "r²SCAN+U single point, 2 runs (20 atoms, 36 k-points, spin-polarised): 16 to 24 min each on 4 vCPUs (Intel Xeon).", "r²SCAN+U search for the lowest filling of the orbitals (20 atoms, 12 k-points, spin-polarised, light settings): 8.3 min on 4 vCPUs (Intel Xeon).", "r²SCAN+U single point with band energies, 2 runs (40 atoms, 72 k-points, spin-polarised): 80 s (bands at 75 k-points) and 1.8 min (bands at 16 k-points) on 16 vCPUs.", "Together these used 6.5 vCPU-hours."]}}